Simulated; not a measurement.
{"formula": "KRhF4", "space_group": "C2/c", "property": "refractive index and optical absorption", "method": {"name": "r²SCAN by independent particles, moved to HSE06's gap, without excitons, local fields, phonons or spin–orbit coupling", "program": "dft"}, "notes": ["If this gap lies between the filled and the empty d levels of Rh, excitations within that shell can absorb light far below it.", "The onsets share the error of HSE06's gap. In our tests on 13 compounds of Ru, Rh or Os without moments, to which it gave under 2.3 eV, HSE06's gap was always wider than the measured one, by 0.35 eV on average.", "Coordinates of k are in the reciprocal axes of the conventional cell.", "The remaining notes are on the crystal's structure and ground state.", "In our tests on compounds of Rh, Ir, Pd, Pt or Au with oxygen or a halogen, the gap in r²SCAN was typically 30 to 50% narrower than HSE06's, which may itself be too wide."], "caution": "Some of these results are doubtful; see the notes after them.", "structure": {"cell": {"a": 13.917, "b": 5.138, "c": 5.147, "beta": 112.49}, "sites": [["K", "4e", 0, 0.2373, 0.25], ["Rh", "4c", 0.25, 0.25, 0], ["F", "8f", 0.1013, 0.3254, 0.8891], ["F", "8f", 0.2082, 0.0844, 0.6239]], "relaxed_in": "r²SCAN", "starting_structure": "a calculated one from the Open Quantum Materials Database"}, "values": {"refractive_index_at_long_wavelengths": 1.72, "electronic_permittivity": 2.95, "refractive_index_at_589_nm": 1.77, "refractive_index_at_589_nm_by_polarisation": {"nearly perpendicular to the bc plane": 1.7, "at 4° from c": 1.8, "along b": 1.82}, "birefringence_at_long_wavelengths": 0.074, "birefringence_at_589_nm": 0.121, "abbe_number": 15, "onset_of_direct_absorption_at_1_per_μm_eV": 3.29, "onset_above_band_gap_eV": 0.09, "onset_of_direct_absorption_at_10_per_μm_eV": 3.89, "direct_absorption_at_589_nm_per_μm": 0, "efficiency_of_an_ideal_solar_cell_0.5_μm_thick_by_direct_absorption_percent": 2.3}, "ground_state": {"method": "r²SCAN", "program": "dft", "energy_above_hull_meV_per_atom": 10, "magnetic_order": "none"}, "notes_on_the_results": {"notes": ["The shift to HSE06's gap, of 1.78 eV, is probably set by d or f levels. It would then be false for the other transitions, and this spectrum far from the real one.", "Every transition is moved up by 1.78 eV, which makes the least direct gap 3.21 eV, as in HSE06. That is also its band gap, to within 0.02 eV.", "The transition across r²SCAN's least direct gap, at the zone-boundary point k = (1, 0, 0), is forbidden or nearly so: its Kane energy 2|p|²/m is under 0.01 eV. No transition at that point up to 3.0 eV higher has a mean Kane energy of 1 eV.", "Some polarisation reaches 1 per μm at 3.27 eV, and at 4.35 eV all of them do, a spread of 1.08 eV. The first polarisation lies along b and the last perpendicular to the bc plane, 90° apart.", "Up to 10 eV, the mean ε₂, smoothed by 0.1 eV, has peaks of 2.8 at 4.0 eV, 3.3 at 8.0 eV and 3.1 at 9.3 eV.", "Sunlight (AM1.5G) offers 1.1 mA/cm² above the band gap of 3.20 eV, of which a film 500 nm thick on a mirror, with no reflection at its front, absorbs 0.9. With only the radiative loss of a perfect absorber with that gap, a film's efficiency would be 2.3%. That is as uncertain as the absorption near the edge.", "The shift exceeds the gap that it corrects, so the strength of the absorption near the edge is uncertain."], "on_the_method": {"known_error": "In our test on pyrite, in which so large a shift was set by d levels, this method put the edge of absorption over 1 eV too high."}}, "run_times": {"this_property": ["HSE06 single point with band energies (12 atoms, 120 k-points, bands at 5 k-points): 31 s on 16 vCPUs (Intel Xeon).", "r²SCAN single point with independent-particle optics (12 atoms, 120 k-points, 60-point k-mesh for the optics, 101 bands, k·p interpolation between the k-points): 29 s on 4 vCPUs (Intel Xeon).", "r²SCAN single point with independent-particle optics (12 atoms, 120 k-points, 1 k-point for the optics, 26 empty bands): 11 s on 4 vCPUs (AMD EPYC).", "Together these used 11 vCPU-minutes."]}}